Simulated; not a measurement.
{"material": "amorphous Ca₂La₂O₅ on 4H-SiC", "family": "amorphous insulators on GaN and silicon carbide", "design": {"channel": "4H-SiC", "host": "Ca", "guest": "La", "share": 0.5, "nitrogen": 0}, "what": "one cell of amorphous Ca₂La₂O₅", "formula": "Ca22La22O55", "method": "Quenched from the melt with the learned potential PET-MAD, which also gave the vibrations, and relaxed with its cell in r²SCAN (our DFT code). The gap with vibrations is from one snapshot, so its difference from the gap at rest is noisy. A gap is at Γ. It passes over one filled level for every 20 anions, and up to as many empty ones that are spread over fewer than ten atoms. The optical permittivity is from r²SCAN in VASP.", "check_against_measurements": {"summary": "Barriers for holes were compared with 18 photoemission values from three groups, mostly of simple oxides on GaN. A change of insulator within one group's values was 0.63 eV off, against 1.03 eV for predicting no change, but among the metal oxides alone it was hardly better than predicting no change. Barriers for electrons failed the same check (1.6 eV off, no better than no change), and oxynitrides, the interface's own dipole and the other properties are unchecked.", "properties": {"barrier for holes": {"bar": "missed, with an error in a change of 0.63 eV, where 0.5 was allowed and predicting no change gives 1.03", "least_change_taken_as_resolved": "0.65 eV"}}, "failed": {"barrier for electrons": "an error in a change of 1.63 eV, against a bar of 0.50 and 1.60 for predicting no change"}}, "known_limit": "Against 12 measured cases on GaN and SiC, ten of this method's conduction edges were within about 0.8 eV, as often high as low. MgO's was about 3 eV too low, and that of an oxide of Al and Ti 1.5 eV too high. So a change in the barrier for electrons between insulators was no better than predicting none.", "caveats": ["By our own rule, a cell is partly crystallised if its cations' strongest Bragg peak is over half a perfect crystal's. Glassy ones have 0.15 to 0.4 of it, and some lie between.", "The hybrid's gaps of these glasses can miss those of real films by about 2 eV either way. Silica's is 9.9 eV against a measured 8.9 (Afanas'ev and Stesmans, 2000), and MgO's barriers on GaN are 2.3 eV for holes and 0.1 for electrons, against a measured 1.2 and 2.8 (Supardan and colleagues, 2019)."], "quench_ps": 14.7, "partly_crystallised": false, "density_g_cm3": 4.481, "optical_permittivity_zz": 3.611, "gap_ev": {"r2scan": 3.143, "hse06": 4.102, "dielectric_dependent_pbe0": 5.055, "dielectric_dependent_pbe0_with_vibrations": 4.813}, "cations": {"Ca": {"anions_around": 5.136, "median_bond_angstrom": 2.322}, "La": {"anions_around": 6.0, "median_bond_angstrom": 2.447}}, "largest_force_left_ev_angstrom": 0.018, "structure_from_learned_potential": {"lattice_angstrom": [[12.134, 0.0, 0.0], [0.0, 12.134, 0.0], [0.0, 0.0, 12.134]], "sites_fractional": [["Ca", 0.7089, 0.0515, 0.3025], ["O", 0.7864, 0.1053, 0.4671], ["O", 0.6011, 0.3901, 0.5105], ["La", 0.9543, 0.8008, 0.0731], ["Ca", 0.1274, 0.6983, 0.8734], ["La", 0.1513, 0.0154, 0.9183], ["La", 0.6775, 0.9945, 0.9896], ["Ca", 0.7713, 0.074, 0.6475], ["O", 0.3156, 0.3223, 0.9508], ["O", 0.039, 0.1645, 0.9551], ["O", 0.0569, 0.8713, 0.8377], ["Ca", 0.2111, 0.8829, 0.1685], ["O", 0.2777, 0.5264, 0.6672], ["La", 0.3535, 0.4963, 0.8621], ["O", 0.5075, 0.7224, 0.1798], ["La", 0.971, 0.1204, 0.14], ["Ca", 0.3285, 0.3556, 0.6112], ["O", 0.6889, 0.5517, 0.1289], ["Ca", 0.5074, 0.854, 0.3033], ["La", 0.8259, 0.2432, 0.8849], ["O", 0.1766, 0.7322, 0.0717], ["O", 0.9652, 0.2572, 0.4896], ["La", 0.5549, 0.577, 0.4588], ["O", 0.3364, 0.9546, 0.287], ["La", 0.9773, 0.0769, 0.4337], ["Ca", 0.251, 0.1098, 0.6329], ["La", 0.4067, 0.9347, 0.8299], ["O", 0.2783, 0.9132, 0.6621], ["La", 0.4265, 0.0594, 0.1249], ["Ca", 0.6514, 0.4668, 0.9673], ["Ca", 0.8667, 0.5392, 0.1774], ["O", 0.3375, 0.5394, 0.0798], ["La", 0.0917, 0.4798, 0.6834], ["O", 0.0735, 0.1871, 0.2878], ["Ca", 0.3618, 0.3524, 0.1195], ["Ca", 0.0761, 0.6435, 0.4248], ["O", 0.2994, 0.1001, 0.8147], ["Ca", 0.1453, 0.3004, 0.8757], ["O", 0.3652, 0.2064, 0.2335], ["O", 0.7432, 0.547, 0.7969], ["Ca", 0.6752, 0.7317, 0.0981], ["O", 0.586, 0.9804, 0.1736], ["O", 0.7817, 0.2586, 0.6673], ["O", 0.3115, 0.9349, 0.0223], ["O", 0.3149, 0.7195, 0.8395], ["La", 0.3565, 0.7068, 0.6431], ["Ca", 0.4546, 0.2284, 0.8708], ["O", 0.0567, 0.5379, 0.2664], ["O", 0.1998, 0.7456, 0.5168], ["O", 0.4487, 0.4679, 0.3367], ["La", 0.8521, 0.6405, 0.6172], ["La", 0.479, 0.2876, 0.3755], ["La", 0.7151, 0.3124, 0.1581], ["O", 0.6449, 0.3046, 0.871], ["O", 0.96, 0.0308, 0.6419], ["La", 0.6309, 0.4032, 0.7059], ["Ca", 0.6162, 0.8182, 0.5576], ["O", 0.7861, 0.1457, 0.0776], ["O", 0.5385, 0.6018, 0.648], ["O", 0.6605, 0.8991, 0.3981], ["O", 0.4558, 0.7615, 0.4683], ["O", 0.9754, 0.6197, 0.0281], ["O", 0.5503, 0.8286, 0.9488], ["O", 0.9729, 0.361, 0.7979], ["O", 0.9976, 0.6389, 0.747], ["O", 0.5071, 0.0685, 0.9471], ["Ca", 0.8727, 0.8941, 0.8044], ["O", 0.1594, 0.0124, 0.4846], ["Ca", 0.3045, 0.8882, 0.465], ["Ca", 0.9116, 0.5162, 0.8882], ["O", 0.5098, 0.8358, 0.7072], ["Ca", 0.2437, 0.1287, 0.3518], ["O", 0.5403, 0.3622, 0.1036], ["Ca", 0.0154, 0.3771, 0.3609], ["O", 0.7226, 0.6702, 0.4697], ["O", 0.9947, 0.5145, 0.5225], ["O", 0.891, 0.9876, 0.2745], ["La", 0.1458, 0.5487, 0.0985], ["O", 0.1562, 0.5031, 0.8926], ["O", 0.7767, 0.051, 0.8333], ["La", 0.0876, 0.8707, 0.6229], ["O", 0.0701, 0.9651, 0.0913], ["O", 0.4484, 0.3633, 0.7444], ["O", 0.1689, 0.2829, 0.6816], ["O", 0.7995, 0.8331, 0.972], ["La", 0.3935, 0.7291, 0.0235], ["O", 0.9585, 0.7708, 0.5022], ["O", 0.6476, 0.226, 0.3176], ["Ca", 0.5088, 0.5367, 0.1746], ["O", 0.5161, 0.5909, 0.929], ["O", 0.7627, 0.7992, 0.6869], ["Ca", 0.9838, 0.2285, 0.6649], ["O", 0.8309, 0.3939, 0.0126], ["O", 0.3433, 0.2073, 0.4952], ["La", 0.6193, 0.7091, 0.8075], ["O", 0.8386, 0.7301, 0.2035], ["La", 0.7734, 0.2943, 0.4627], ["La", 0.8238, 0.8127, 0.3696], ["O", 0.8436, 0.3788, 0.2915]]}, "structure_after_r2scan": {"lattice_angstrom": [[12.154, -0.118, -0.105], [-0.118, 12.083, 0.058], [-0.105, 0.058, 12.16]], "sites_fractional": [["Ca", 0.7035, 0.0536, 0.3064], ["O", 0.7798, 0.1085, 0.4708], ["O", 0.5979, 0.392, 0.5114], ["La", 0.9504, 0.8011, 0.0555], ["Ca", 0.135, 0.7021, 0.875], ["La", 0.1406, 0.0178, 0.9255], ["La", 0.6722, 0.9951, 0.9894], ["Ca", 0.7648, 0.0786, 0.6492], ["O", 0.3115, 0.3248, 0.9574], ["O", 0.0334, 0.1705, 0.9628], ["O", 0.0402, 0.8649, 0.868], ["Ca", 0.2068, 0.8814, 0.1705], ["O", 0.2868, 0.5204, 0.6708], ["La", 0.3579, 0.5005, 0.8718], ["O", 0.5172, 0.716, 0.1838], ["La", 0.9675, 0.1214, 0.1483], ["Ca", 0.3356, 0.345, 0.6308], ["O", 0.6942, 0.5331, 0.1356], ["Ca", 0.5044, 0.8522, 0.3015], ["La", 0.837, 0.2431, 0.8907], ["O", 0.1836, 0.7302, 0.075], ["O", 0.9644, 0.2541, 0.4886], ["La", 0.5483, 0.5773, 0.4519], ["O", 0.3348, 0.9518, 0.2874], ["La", 0.9715, 0.0704, 0.4419], ["Ca", 0.2328, 0.1032, 0.6314], ["La", 0.4032, 0.9447, 0.8261], ["O", 0.2713, 0.9, 0.6612], ["La", 0.4225, 0.0634, 0.1252], ["Ca", 0.67, 0.4757, 0.9606], ["Ca", 0.8764, 0.531, 0.1718], ["O", 0.3391, 0.5411, 0.0753], ["La", 0.0986, 0.4861, 0.6789], ["O", 0.0744, 0.1853, 0.2935], ["Ca", 0.3572, 0.3537, 0.128], ["Ca", 0.0685, 0.6384, 0.4184], ["O", 0.272, 0.0892, 0.8118], ["Ca", 0.1466, 0.3001, 0.875], ["O", 0.3617, 0.2062, 0.2388], ["O", 0.754, 0.5543, 0.7925], ["Ca", 0.6763, 0.7172, 0.093], ["O", 0.5802, 0.9847, 0.1733], ["O", 0.7808, 0.2628, 0.663], ["O", 0.3068, 0.9376, 0.0237], ["O", 0.3228, 0.7153, 0.844], ["La", 0.3601, 0.7054, 0.6442], ["Ca", 0.4862, 0.2583, 0.9094], ["O", 0.0615, 0.5287, 0.2636], ["O", 0.1957, 0.7335, 0.5161], ["O", 0.4541, 0.4566, 0.3206], ["La", 0.8504, 0.6413, 0.6151], ["La", 0.4769, 0.2824, 0.3845], ["La", 0.71, 0.3143, 0.1538], ["O", 0.6629, 0.3134, 0.8732], ["O", 0.959, 0.0295, 0.6486], ["La", 0.6385, 0.4076, 0.7046], ["Ca", 0.6146, 0.814, 0.5562], ["O", 0.7842, 0.1498, 0.0773], ["O", 0.5437, 0.6127, 0.6446], ["O", 0.6576, 0.8961, 0.3963], ["O", 0.4505, 0.7586, 0.4652], ["O", 0.9813, 0.6207, 0.0221], ["O", 0.5418, 0.8416, 0.9452], ["O", 0.9765, 0.3641, 0.7951], ["O", 0.0187, 0.6629, 0.7243], ["O", 0.5054, 0.0785, 0.9465], ["Ca", 0.871, 0.9027, 0.798], ["O", 0.1543, 0.003, 0.4809], ["Ca", 0.2984, 0.8813, 0.4637], ["Ca", 0.9226, 0.5152, 0.8844], ["O", 0.5109, 0.8473, 0.7048], ["Ca", 0.2412, 0.1232, 0.3538], ["O", 0.5315, 0.3529, 0.0762], ["Ca", 0.0223, 0.3637, 0.355], ["O", 0.7196, 0.665, 0.4661], ["O", 0.9856, 0.5145, 0.5244], ["O", 0.8813, 0.9919, 0.2815], ["La", 0.1481, 0.5489, 0.096], ["O", 0.1545, 0.5081, 0.8882], ["O", 0.7756, 0.0548, 0.8354], ["La", 0.0842, 0.85, 0.6224], ["O", 0.0627, 0.964, 0.1025], ["O", 0.461, 0.3706, 0.7616], ["O", 0.1671, 0.2858, 0.6823], ["O", 0.784, 0.8254, 0.9593], ["La", 0.3969, 0.7382, 0.0283], ["O", 0.9554, 0.7718, 0.4895], ["O", 0.6427, 0.2303, 0.3154], ["Ca", 0.5126, 0.5307, 0.16], ["O", 0.5349, 0.6025, 0.9458], ["O", 0.7638, 0.8018, 0.6815], ["Ca", 0.9808, 0.2333, 0.6643], ["O", 0.8436, 0.4005, 0.0139], ["O", 0.3398, 0.203, 0.5039], ["La", 0.6237, 0.7237, 0.8098], ["O", 0.8402, 0.7251, 0.1931], ["La", 0.7753, 0.2979, 0.4591], ["La", 0.8165, 0.8071, 0.3588], ["O", 0.851, 0.3646, 0.2833]]}, "run_times": ["r²SCAN and HSE06 on the channel's crystal in our DFT code (8 atoms): 8 s on 16 vCPUs (Intel Xeon).", "melt, quench and vibrations of the glass with PET-MAD, 6 runs (99 atoms): 1,906 to 2,664 s each on 4 vCPUs (AMD EPYC).", "r²SCAN relaxation of the glass in our DFT code, 6 runs (99 atoms): 201 to 595 s each on 16 vCPUs (AMD EPYC).", "levels of the glass in our DFT code, once with HSE06 and twice with dielectric-dependent PBE0, 6 runs (99 atoms): 333 to 953 s each on 16 vCPUs (AMD EPYC, Intel Xeon).", "melt and quench of the insulator on the channel with PET-MAD, 10 runs (270 atoms): 987 to 1,570 s each on 16 vCPUs (AMD EPYC, Intel Xeon).", "r²SCAN relaxation of the stack in our DFT code, 10 runs (366 atoms): 241 to 545 s each on 16 vCPUs (AMD EPYC, Intel Xeon)."]}